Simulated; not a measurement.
{"formula": "Ag5Al2", "space_group": "Immm", "property": "relaxed structure and formation energy", "method": {"name": "r²SCAN", "program": "dft", "known_error": "On alloys and other crystals with few anions or none in our tests, it missed measured formation enthalpies by 0.05 eV per atom and volumes by 1.5% on average. Its competing phases and elements may have used any of our builds. Put on one zero, their energies agreed within 0.13 meV per atom in nine of ten, but about one magnetic run in fifty ended in another state."}, "notes": ["A learned potential took the relaxation's first steps, and DFT finished it. No distortion of lower symmetry was looked for, except any that an order of spins or orbitals brings, so the crystal may be unstable against one.", "The hull is built from a list of measured and predicted phases of these elements, in the same method. Most of those were relaxed by a learned potential and then loosely by DFT, which in a few left the potential's cell as it was.", "In our tests the cohesive energies of 22 transition metals missed by 0.4 eV per atom on average, and a compound carries its elements' errors in proportion.", "The states at the Fermi level are averaged over about 0.1 eV.", "A label such as Ag1 counts that element's sites, in the structure's order.", "The formation energy is relative to fcc Ag and fcc Al."], "structure": {"cell": {"a": 2.883, "b": 4.006, "c": 20.222}, "sites": [["Ag", "2a", 0, 0, 0], ["Ag", "4i", 0, 0, 0.1393], ["Ag", "4i", 0, 0, 0.2866], ["Al", "4i", 0, 0, 0.4271]], "relaxed_in": "r²SCAN", "before_relaxation": {"source": "a calculated one from the Alexandria database", "space_group": "Immm", "cell": {"a": 2.994, "b": 3.864, "c": 20.894}, "sites": [["Ag", "2a", 0, 0, 0], ["Ag", "4i", 0, 0, 0.1379], ["Ag", "4i", 0, 0, 0.2871], ["Al", "4i", 0, 0, 0.4278]]}}, "values": {"formation_energy_eV_per_atom": -0.008, "energy_above_hull_meV_per_atom": 53, "cohesive_energy_eV_per_atom": 3.08, "band_gap_eV": 0.0, "states_at_fermi_level_per_eV_per_atom": 0.28, "unenhanced_sommerfeld_coefficient_mJ_per_K2_per_mol_of_atoms": 0.65, "density_g_per_cm3": 8.44, "volume_Å3_per_atom": 16.68, "magnetic_order": "none", "dimensions_of_bonding": 3, "is_polar": false, "nearest_neighbours_Å": {"Ag–Al": 2.81, "Ag–Ag": 2.82}, "neighbours": {"Ag1": "4 Ag (2 at 2.82 and 2 at 2.88 Å) and 8 Al at 2.87 Å [cuboctahedron]", "Ag2": "4 Al at 2.81 Å and 8 Ag at 2.82 to 2.98 Å [cuboctahedron]", "Ag3": "1 Al at 2.84 Å and 11 Ag (6 at 2.88, 4 at 2.89 and 1 at 2.98 Å) [cuboctahedron]", "Al": "9 Ag (4 at 2.81, 1 at 2.84 and 4 at 2.87 Å) and 3 Al (2 at 2.88 and 1 at 2.95 Å) [cuboctahedron]"}, "lowest_mixture_of_other_formulas": [{"formula": "Ag3Al", "space_group": "R3", "share_of_atoms": 0.857, "formation_energy_eV_per_atom": -0.064, "structure_is_from": "the Materials Project"}, {"formula": "AgAl", "space_group": "Pmmn", "share_of_atoms": 0.143, "formation_energy_eV_per_atom": -0.043, "structure_is_from": "Alexandria"}], "energy_above_that_mixture_meV_per_atom": 53}, "notes_on_the_results": {"notes": ["Another structure of this formula, one from Alexandria in space group C2/c, lies 33 meV per atom below the crystal. That structure has a formation energy of −0.041 eV per atom and 16.6 Å³ per atom, and is listed with 14 atoms in its primitive cell. On its own mesh of k-points, that structure's gap is zero in r²SCAN.", "No lower state came from starting with parallel spins."]}, "run_times": {"relaxation_and_ground_state": ["The learned potential PET-MAD, first guess at the structure, which DFT may not use (7 atoms): 5 s on 4 vCPUs (AMD EPYC).", "r²SCAN single point, 5 runs (7 atoms): from 8 s (288 k-points, light settings) to 21 s (288 k-points, spin-polarised, light settings) on 4 vCPUs (Intel Xeon), summing to 76 s.", "r²SCAN relaxation, 2 runs (7 atoms): 6 s (784 k-points, 4 steps) and 12 s (392 k-points, 8 steps) on 16 vCPUs.", "r²SCAN single point with band energies (7 atoms, 392 k-points, bands at 370 k-points): 11 s on 16 vCPUs (Intel Xeon).", "Together these used 13 vCPU-minutes."]}}